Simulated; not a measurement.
{"formula": "BN", "space_group": "F-43m", "property": "the elastic constants, and the bulk, shear and Young's moduli, in a hybrid", "method": {"name": "small strains in a hybrid, starting from the crystal as relaxed in PBE0", "program": "dft", "run_in": "PBE0", "as_run": ["The DFT code strained the relaxed crystal in PBE0. Its stresses are corrected for a coarse k-mesh by runs of r²SCAN."], "in_general": "The crystal is strained slightly along each independent direction, in the hybrid that relaxed it and its own magnetic order. Each cell's atoms are relaxed on a coarse k-mesh, and r²SCAN's change of stress on a fine one corrects for that, except in a magnetic or correlated insulator, or where a strain nearly closes r²SCAN's gap. The moduli are Hill's means at 0 K. The DFT code relaxes the crystal and each strained cell's atoms, and gives the stresses. Our own scripts combine them and fit the constants."}, "notes": ["The DFT code strained the relaxed crystal in PBE0. Its stresses are corrected for a coarse k-mesh by runs of r²SCAN."], "values": {"bulk_modulus_in_GPa": 404, "shear_modulus_in_GPa": 413, "Young's_modulus_in_GPa": 924}, "structure": {"cell": {"a": 3.597}, "sites": [["B", "4a", 0, 0, 0], ["N", "4c", 0.25, 0.25, 0.25]], "relaxed_in": "PBE0", "starting_structure": "a measured one from the Crystallography Open Database"}, "notes_on_the_results": {"notes": ["Elastic constants in GPa (atoms relaxed under strains of about 1%): C₁₁ = 841, C₁₂ = 186, C₄₄ = 482.", "A polycrystal, by Hill's mean: bulk modulus 404 GPa, shear modulus 413 GPa, Young's modulus 924 GPa, Poisson's ratio 0.12.", "Held at the hybrid's lattice and not its own, and with its atoms relaxed, r²SCAN gives a bulk modulus of 408 GPa and a shear modulus of 412 GPa."]}, "run_times": {"this_calculation": ["r²SCAN relaxation in a fixed cell for the elastic constants, 3 runs (2 atoms, 12×12×12 k-mesh): from 2 s (1 step) to 6 s (3 steps) on 4 vCPUs (Intel Xeon), summing to 14 s.", "PBE0 relaxation in a fixed cell for the elastic constants, 2 runs (2 atoms, 6×6×6 k-mesh, 3 steps): 6 to 7 s each on 16 vCPUs.", "r²SCAN single point for the elastic constants, 4 runs (2 atoms): from 1 s (6×6×6 k-mesh) to 1 s (12×12×12 k-mesh) on 4 vCPUs (AMD EPYC), summing to 4 s.", "Together these used 4.7 vCPU-minutes."]}}